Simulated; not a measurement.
{"case": "H as an interstitial at the interface of MoSi₂(110) on Si(111)", "method": "The results below are calculated by density functional theory, and not measured. Each follows the name of its functional. The learned potential PET-MAD relaxed 315 starting structures. From its lowest, the roomiest holes and displacements of the best, r²SCAN in our DFT code (PAW, 500 eV, Gaussian smearing of 0.1 eV) relaxed 36 to 0.02 eV/Å on a shifted 3×3 k-mesh, and gave the listed sites' values on 6×6. The slab has a dipole correction. Its two ends are held, at the distance that PET-MAD's relaxation or else the clean cell gave, unless r²SCAN's stress across it was over 0.3 GPa and so reset that. HSE06, also in our DFT code, ran on the whole cell at r²SCAN's structures. Its value is its difference from r²SCAN on 4×4, added to r²SCAN's. Taking that on 3×3 instead moves the energies and shifts that are given by up to 0.01 eV. For 2 of HSE06's sites our DFT code warned that a state with a gap or unpaired electrons might lie lower, which wasn't pursued. Band edges are the bulk crystal's in the same functional, placed in the cell by the potential at its atoms. For the lower density, only each region's lowest site, and any undistorted rival of a distorted one, were relaxed again by r²SCAN in a wider cell, with spin where they had it and values on 3×3. The meshes leave a change of under about 0.03 eV between the densities unresolved. A site has spin only where a moment is given. Nothing has spin–orbit coupling.", "check_against_measurements": "This method failed its check against measurements: r²SCAN missed 14 segregation and partition energies at silicides and germanides by 0.46 eV (root mean square), against 0.28 eV for guessing zero, though nearly all of those rest on one study each and about half weren't at equilibrium. Its shifts at the lowest site missed 22 measured changes in the effective barrier, mostly at unknown densities of dopant, by 0.26 eV, against 0.29 eV for guessing no change, and had the right sign for only 11 of the 15 that were 0.1 eV or more. No measurement tested the segregation energy from the semiconductor's interior, which site is lowest, the barriers themselves, or any value in HSE06 or at the lower density.", "numerical_checks": "In 24 cases at contacts, r²SCAN single points in VASP came within 0.08 eV of our DFT code's for one segregation energy each and any shift, and a finer k-mesh moved those by up to 0.04 eV. A longer search found no lower site for that energy but for a form of Se in Si that only a dense sheet can take. A slab thinner by a fifth moved four dopants' energies at one contact by up to 0.07 eV from the semiconductor's interior and 0.13 eV from the metal's.", "limits": "This is one ordered interface at 0 K, with one dopant atom in each cell. It has no steps, dislocations, vacancies, clusters or second phases, which can dominate a real sample, and nothing tests whether so much of the dopant would dissolve.", "interface": "Calculated figures here are r²SCAN's, unless another method is named. MoSi₂ (C11b, space group I4/mmm, with a = 3.20 and c = 7.82 Å before straining) is laid with its (110) face on Si(111), and its [0 0 1] direction along the semiconductor's [1 −1 0]. The semiconductor has r²SCAN's own lattice, and the contact is strained to fit it, by −1.5% along that direction and −1.8% across it. That leaves it under a mean compression of 7.0 GPa, which a relaxed film lacks. That stress raises a dopant's energy inside the contact by about 0.22 eV for each 5 Å³ that it adds, and does the opposite for one that shrinks the crystal. This orientation was picked because it fits a small cell, and needn't be the one in which a real film grows. The Si ends in a plane of 4 Si. The next plane has 4 Si, and the one over it 6 Si and 3 Mo. At the interface, 4 Si lie off the contact's own sites, and are counted with it. The bonds from the semiconductor to the contact, up to 1.2 times the sum of the covalent radii, are 4 Si–Si of 2.34 to 2.37 Å. The slab has 29 Å of the semiconductor under 16 Å of the contact. The contact's far face is held on the strained crystal's sites, and is bare. Hydrogen closes every bond of the semiconductor's far face. The learned potential PET-MAD searched over where each crystal ends and how the two lie, with single atoms of Mo and Si added or removed, and r²SCAN relaxed 8 of its lowest structures. The lowest of those was taken. Short anneals with that potential then found no lower arrangement of the same atoms, and in r²SCAN another is only 0.05 eV higher. The search may have missed a lower structure, and kept only abrupt ones, so any mixing or further reaction of the two crystals is left out. The structure wasn't compared with a measured one.", "definitions": "The segregation energy is that of the cell with H on the lowest site found at the interface, less that with it on the lowest found in one side's interior, both as an interstitial. It is negative where the dopant prefers the interface, which reaches from about 3.1 Å under the boundary to 4.2 Å over it. The boundary is the height at which Si, below, meets MoSi₂. The energies in sites count from that lowest site at the interface. Every cell is neutral and has one dopant, so in an interior too the dopants form a sheet. Its carriers can pass to the other side, 1 to 2 nm away, so that reference isn't a bulk crystal's at a set Fermi level. The shift is the doped cell's barrier for electrons less the clean cell's, from the electrostatic potential at the deep atoms of each side, so that it includes any band bending in the first 1 to 2 nm. The barrier for holes changes by as much the other way. A barrier lies between the Fermi level and a band edge of bulk Si, and is negative where the Fermi level is in that band. H was also tried in place of Mo or Si, with DFT only where the potential put that near the lowest. Sites that replace different atoms are compared at the chemical potentials that the crystals Si and MoSi₂ set.", "warnings": ["Some of these results are doubtful; see the notes after them."], "dopant_density_in_1e14_per_cm2": 1.95, "segregation_energy_eV": {"from the interior of Si": {"r2SCAN": -1.58, "HSE06": -1.72}, "from the interior of MoSi₂": {"r2SCAN": -1.32, "HSE06": -1.31}}, "electron_barrier_shift_eV": {"r2SCAN": -0.18, "HSE06": -0.24}, "lowest_site_at_the_interface": {"relaxed_in": "r2SCAN", "place": "the interface", "sort": "as an interstitial", "height_over_the_boundary_A": 1.5, "neighbours": "1 Mo at 1.76 Å"}, "partition_energy_eV": {"inside MoSi₂ less inside Si": {"r2SCAN": -0.27, "HSE06": -0.41}}, "barriers_eV": {"r2SCAN": {"clean": {"for electrons": 0.31, "for holes": 0.47}, "doped": {"for electrons": 0.13, "for holes": 0.65}}, "HSE06": {"clean": {"for electrons": 0.44, "for holes": 0.71}, "doped": {"for electrons": 0.2, "for holes": 0.95}}}, "at_a_lower_density_in_r2SCAN": {"dopant_density_in_1e14_per_cm2": 0.49, "segregation_energy_eV": {"from the interior of Si": -1.71, "from the interior of MoSi₂": -1.32}, "electron_barrier_shift_eV": -0.05, "neighbours_at_the_interface": "1 Mo at 1.76 Å"}, "sites": [{"relaxed_in": "r2SCAN", "place": "the interior of Si", "sort": "as an interstitial", "height_over_the_boundary_A": -14.1, "neighbours": "2 Si at 1.59 Å", "counts_as_the_interface": false, "energy_eV": {"r2SCAN": 1.68}, "raises_the_upper_ends_levels_against_the_lowers_by_eV": {"r2SCAN": 0.35}}, {"relaxed_in": "r2SCAN", "place": "the interior of Si", "sort": "as an interstitial", "height_over_the_boundary_A": -12.5, "neighbours": "2 Si at 1.63 Å", "counts_as_the_interface": false, "energy_eV": {"r2SCAN": 1.58, "HSE06": 1.72}, "raises_the_upper_ends_levels_against_the_lowers_by_eV": {"r2SCAN": 0.26}}, {"relaxed_in": "r2SCAN", "place": "the interface", "sort": "as an interstitial", "height_over_the_boundary_A": 1.3, "neighbours": "1 Si at 1.78 Å and 1 Mo at 1.88 Å", "counts_as_the_interface": true, "energy_eV": {"r2SCAN": 0.27}, "electron_barrier_shift_eV": {"r2SCAN": -0.21}}, {"relaxed_in": "r2SCAN", "place": "the interface", "sort": "as an interstitial", "height_over_the_boundary_A": 1.3, "neighbours": "1 Si at 1.78 Å and 1 Mo at 1.83 Å", "counts_as_the_interface": true, "energy_eV": {"r2SCAN": 0.35}, "electron_barrier_shift_eV": {"r2SCAN": -0.05}}, {"relaxed_in": "r2SCAN", "place": "the interface", "sort": "as an interstitial", "height_over_the_boundary_A": 1.4, "neighbours": "1 Mo at 1.75 Å", "largest_move_of_another_atom_A": 0.7, "counts_as_the_interface": true, "energy_eV": {"r2SCAN": 0.27}, "electron_barrier_shift_eV": {"r2SCAN": -0.23}}, {"relaxed_in": "r2SCAN", "place": "the interface", "sort": "as an interstitial", "height_over_the_boundary_A": 1.5, "neighbours": "1 Mo at 1.76 Å", "counts_as_the_interface": true, "energy_eV": {"r2SCAN": 0.0, "HSE06": 0.0}, "electron_barrier_shift_eV": {"r2SCAN": -0.18, "HSE06": -0.24}}, {"relaxed_in": "r2SCAN", "place": "the interior of MoSi₂", "sort": "as an interstitial", "height_over_the_boundary_A": 6.4, "neighbours": "2 Si at 1.81 to 1.83 Å and 2 Mo at 1.82 to 1.85 Å", "counts_as_the_interface": false, "energy_eV": {"r2SCAN": 1.32, "HSE06": 1.31}, "raises_the_upper_ends_levels_against_the_lowers_by_eV": {"r2SCAN": 0.15}}, {"relaxed_in": "r2SCAN", "place": "the interior of MoSi₂", "sort": "as an interstitial", "height_over_the_boundary_A": 8.7, "neighbours": "2 Si at 1.78 to 1.79 Å and 2 Mo at 1.83 Å", "counts_as_the_interface": false, "energy_eV": {"r2SCAN": 1.35}}], "change_in_an_electrons_potential_energy": {"about": "In r²SCAN, with the dopant on that lowest site: the median over the other atoms in slices of 4 Å, against the deep atoms of Si.", "height_over_the_boundary_A": [-30, -27, -23, -18, -14, -10, -6, -2, 2, 6, 10, 13, 17], "eV": [0.0, 0.0, 0.0, 0.0, 0.0, 0.0, -0.01, -0.01, -0.06, 0.02, 0.11, 0.19, 0.22]}, "structures": {"about": "Cartesian positions in Å, both relaxed in r²SCAN. The doped one has the lowest site at the interface, and began from PET-MAD's relaxed structure. Atoms count from 1.", "cell": [[7.6993, 0.0, 0.0], [-3.8496, 6.6678, 0.0], [0.0, 0.0, 61.3805]], "boundary_z": 38.17, "held_atoms": [1, 2, 8, 9, 15, 16, 22, 23, 29, 30, 31, 32, 122, 123, 124, 125, 126, 127, 134, 135, 136, 137, 138, 139, 146, 147, 148, 149, 150, 151], "clean": ["Si -1.913 3.330 7.995", "Si 0.012 4.442 8.755", "Si 0.013 4.442 11.109", "Si 1.937 5.554 11.895", "Si 1.938 5.554 14.252", "Si -3.837 6.665 15.038", "Si -3.837 6.665 17.395", "Si -3.837 6.664 7.995", "Si 1.937 1.108 8.755", "Si 1.938 1.108 11.109", "Si 3.862 2.220 11.895", "Si 3.862 2.220 14.252", "Si -1.913 3.331 15.038", "Si -1.912 3.331 17.395", "Si 1.937 3.331 7.995", "Si 3.862 4.442 8.755", "Si 3.862 4.442 11.109", "Si -1.912 5.553 11.896", "Si -1.912 5.554 14.252", "Si 0.012 6.665 15.037", "Si 0.013 6.665 17.394", "Si 0.012 6.664 7.995", "Si 5.787 1.108 8.755", "Si 5.787 1.108 11.109", "Si 0.012 2.220 11.896", "Si 0.013 2.220 14.252", "Si 1.937 3.331 15.037", "Si 1.938 3.332 17.394", "H -1.912 3.331 6.500", "H -3.838 6.665 6.500", "H 1.937 3.331 6.500", "H 0.012 6.664 6.500", "Si 1.937 1.109 18.180", "Si 1.937 1.109 20.537", "Si 3.861 2.221 21.324", "Si 3.861 2.221 23.682", "Si -1.913 3.333 24.465", "Si -1.913 3.332 26.822", "Si 0.010 4.443 27.612", "Si 0.007 4.442 29.970", "Si 1.933 5.554 30.750", "Si 0.013 4.443 18.180", "Si 0.013 4.444 20.537", "Si 1.937 5.555 21.326", "Si 1.937 5.555 23.684", "Si -3.836 6.668 24.465", "Si -3.834 6.669 26.821", "Si 1.937 1.111 27.620", "Si 1.939 1.112 29.983", "Si 3.874 2.230 30.744", "Si 5.786 1.109 18.181", "Si 5.787 1.109 20.539", "Si 0.012 2.221 21.322", "Si 0.012 2.222 23.679", "Si 1.936 3.332 24.469", "Si 1.935 3.332 26.827", "Si 3.861 4.447 27.604", "Si 3.860 4.449 29.958", "Si -1.918 5.552 30.759", "Si 3.862 4.443 18.181", "Si 3.862 4.443 20.538", "Si -1.912 5.555 21.322", "Si -1.912 5.555 23.679", "Si 0.010 6.666 24.469", "Si 0.010 6.666 26.826", "Si 5.788 1.109 27.604", "Si 5.788 1.107 29.958", "Si 0.004 2.220 30.759", "Si 1.926 5.549 33.108", "Si 3.847 6.659 33.900", "Si 3.828 6.648 36.260", "Si 1.901 1.090 37.035", "Si 1.814 1.041 39.370", "Si 3.888 2.237 33.097", "Si -1.900 3.342 33.954", "Si -1.870 3.360 36.341", "Si 0.089 4.489 37.022", "Si 0.839 4.923 39.224", "Si -1.922 5.551 33.118", "Si 3.850 0.017 33.863", "Si 3.852 0.022 36.209", "Si 5.766 1.119 37.038", "Si 5.551 0.653 39.332", "Si 0.002 2.217 33.118", "Si 1.945 3.314 33.862", "Si 1.949 3.313 36.208", "Si 3.854 4.425 37.037", "Si 3.348 4.470 39.333", "Mo 3.651 2.101 41.125", "Si 0.976 6.480 41.372", "Si 2.255 4.263 41.372", "Mo 5.531 3.187 43.516", "Si 6.825 0.958 43.441", "Si 4.248 5.422 43.442", "Mo -0.229 4.306 45.781", "Si 1.061 2.067 45.776", "Si -1.523 6.543 45.776", "Mo -0.219 4.312 41.411", "Si 0.972 2.150 41.175", "Si -1.497 6.425 41.176", "Mo 1.708 5.424 43.544", "Si 3.007 3.172 43.493", "Si 4.256 1.008 43.493", "Mo 3.632 6.535 45.767", "Si 4.909 4.299 45.766", "Si 6.182 2.091 45.766", "Mo 3.594 6.514 41.117", "Si 4.988 4.286 41.163", "Si 6.212 2.166 41.162", "Mo 1.692 0.970 43.429", "Si -0.880 5.413 43.540", "Si 0.402 3.188 43.540", "Mo 3.610 2.077 45.772", "Si 1.062 6.522 45.786", "Si 2.334 4.316 45.786", "Mo 1.698 5.418 48.053", "Si 2.986 3.185 48.056", "Si 4.257 0.983 48.056", "Mo 3.622 6.529 50.330", "Si 4.912 4.296 50.329", "Si 6.182 2.094 50.328", "Mo 1.698 0.973 52.604", "Si -0.863 5.409 52.604", "Si 0.409 3.205 52.604", "Mo 3.623 2.084 54.880", "Si 1.062 6.520 54.880", "Si 2.334 4.316 54.880", "Mo 1.697 0.973 48.056", "Si -0.865 5.408 48.056", "Si 0.407 3.204 48.056", "Mo 3.623 2.084 50.331", "Si 1.063 6.519 50.331", "Si 2.333 4.317 50.331", "Mo 5.548 3.196 52.604", "Si 6.837 0.963 52.604", "Si 4.259 5.428 52.604", "Mo -0.227 4.307 54.880", "Si 1.062 2.075 54.880", "Si -1.516 6.539 54.880", "Mo 5.544 3.194 48.049", "Si 6.837 0.962 48.048", "Si 4.257 5.429 48.048", "Mo -0.227 4.307 50.329", "Si 1.062 2.073 50.331", "Si -1.517 6.540 50.331", "Mo 1.698 5.418 52.604", "Si 2.987 3.186 52.604", "Si 4.259 0.983 52.604", "Mo 3.623 6.529 54.880", "Si 4.912 4.297 54.880", "Si 6.184 2.094 54.880"], "doped": ["Si -1.913 3.330 7.969", "Si 0.012 4.442 8.729", "Si 0.016 4.444 11.084", "Si 1.941 5.556 11.870", "Si 1.944 5.558 14.226", "Si -3.831 6.669 15.013", "Si -3.828 6.671 17.370", "Si -3.837 6.664 7.970", "Si 1.937 1.108 8.729", "Si 1.941 1.110 11.084", "Si 3.866 2.222 11.870", "Si 3.869 2.224 14.226", "Si -1.906 3.336 15.013", "Si -1.903 3.337 17.370", "Si 1.937 3.331 7.970", "Si 3.862 4.442 8.729", "Si 3.866 4.444 11.083", "Si -1.909 5.556 11.870", "Si -1.906 5.558 14.227", "Si 0.019 6.670 15.012", "Si 0.022 6.671 17.369", "Si 0.012 6.664 7.970", "Si 5.787 1.108 8.729", "Si 5.791 1.110 11.083", "Si 0.016 2.222 11.870", "Si 0.019 2.224 14.227", "Si 1.944 3.336 15.012", "Si 1.947 3.337 17.369", "H -1.912 3.331 6.475", "H -3.838 6.665 6.475", "H 1.937 3.331 6.475", "H 0.012 6.664 6.475", "Si 1.947 1.115 18.155", "Si 1.950 1.117 20.512", "Si 3.874 2.229 21.300", "Si 3.877 2.230 23.658", "Si -1.896 3.343 24.440", "Si -1.894 3.345 26.797", "Si 0.029 4.455 27.590", "Si 0.029 4.456 29.950", "Si 1.957 5.569 30.725", "Si 0.022 4.449 18.155", "Si 0.026 4.451 20.512", "Si 1.950 5.563 21.300", "Si 1.953 5.565 23.658", "Si -3.820 6.678 24.438", "Si -3.815 6.681 26.794", "Si 1.956 1.123 27.594", "Si 1.960 1.126 29.956", "Si 3.897 2.245 30.713", "Si 5.796 1.115 18.156", "Si 5.799 1.117 20.514", "Si 0.025 2.230 21.297", "Si 0.028 2.232 23.653", "Si 1.952 3.342 24.444", "Si 1.954 3.344 26.802", "Si 3.880 4.460 27.577", "Si 3.882 4.464 29.931", "Si -1.897 5.567 30.736", "Si 3.871 4.449 18.156", "Si 3.874 4.451 20.514", "Si -1.899 5.563 21.297", "Si -1.896 5.564 23.653", "Si 0.027 6.676 24.444", "Si 0.029 6.677 26.802", "Si 5.808 1.121 27.577", "Si 5.812 1.121 29.931", "Si 0.027 2.232 30.736", "Si 1.953 5.566 33.083", "Si 3.870 6.674 33.889", "Si 3.850 6.663 36.255", "Si 1.929 1.108 37.007", "Si 1.865 1.073 39.346", "Si 3.914 2.254 33.064", "Si -1.876 3.358 33.923", "Si -1.840 3.380 36.307", "Si 0.121 4.511 36.978", "Si 0.926 4.977 39.169", "Si -1.899 5.569 33.097", "Si 3.877 0.037 33.832", "Si 3.883 0.046 36.176", "Si 5.789 1.144 37.026", "Si 5.522 0.729 39.333", "Si 0.027 2.230 33.097", "Si 1.973 3.330 33.832", "Si 1.983 3.330 36.176", "Si 3.886 4.434 37.027", "Si 3.397 4.411 39.334", "Mo 3.673 2.117 41.093", "Si 0.983 6.489 41.365", "Si 2.263 4.268 41.364", "Mo 5.540 3.194 43.492", "Si 6.823 0.956 43.455", "Si 4.243 5.425 43.455", "Mo -0.235 4.305 45.769", "Si 1.057 2.067 45.782", "Si -1.527 6.542 45.783", "Mo -0.226 4.311 41.344", "Si 0.988 2.130 41.176", "Si -1.507 6.454 41.177", "Mo 1.690 5.416 43.523", "Si 3.002 3.175 43.497", "Si 4.254 1.005 43.498", "Mo 3.625 6.533 45.750", "Si 4.904 4.298 45.774", "Si 6.179 2.091 45.774", "Mo 3.579 6.508 41.124", "Si 4.960 4.308 41.213", "Si 6.213 2.134 41.214", "Mo 1.692 0.972 43.405", "Si -0.886 5.417 43.539", "Si 0.404 3.186 43.538", "Mo 3.607 2.078 45.759", "Si 1.055 6.521 45.788", "Si 2.330 4.313 45.788", "Mo 1.695 5.418 48.045", "Si 2.982 3.184 48.060", "Si 4.253 0.982 48.060", "Mo 3.621 6.529 50.325", "Si 4.910 4.295 50.332", "Si 6.180 2.095 50.332", "Mo 1.698 0.973 52.604", "Si -0.863 5.409 52.604", "Si 0.409 3.205 52.604", "Mo 3.623 2.084 54.881", "Si 1.062 6.520 54.881", "Si 2.334 4.316 54.881", "Mo 1.693 0.972 48.048", "Si -0.868 5.407 48.058", "Si 0.403 3.204 48.058", "Mo 3.620 2.084 50.326", "Si 1.061 6.518 50.334", "Si 2.331 4.318 50.334", "Mo 5.548 3.196 52.604", "Si 6.837 0.963 52.604", "Si 4.259 5.428 52.604", "Mo -0.227 4.307 54.881", "Si 1.062 2.075 54.881", "Si -1.516 6.539 54.881", "Mo 5.540 3.193 48.043", "Si 6.833 0.961 48.053", "Si 4.254 5.428 48.053", "Mo -0.229 4.307 50.323", "Si 1.060 2.072 50.334", "Si -1.519 6.540 50.334", "Mo 1.698 5.418 52.604", "Si 2.987 3.186 52.604", "Si 4.259 0.983 52.604", "Mo 3.623 6.529 54.881", "Si 4.912 4.297 54.881", "Si 6.184 2.094 54.881", "H -0.601 4.095 39.633"]}, "notes_on_the_results": {"warnings": ["In r²SCAN the fit leaves MoSi₂ under a mean pressure of 7.0 GPa, which can move a misfitting dopant's energy there by tenths of an eV from a relaxed film's."]}, "run_times": ["r²SCAN relaxation in our DFT code, 41 runs (151 to 152 atoms): 109 to 3,075 s each on 16 vCPUs (AMD EPYC, Intel Xeon).", "search of the dopant's sites with the learned potential PET-MAD (151 atoms): 846 s on 16 vCPUs (AMD EPYC).", "r²SCAN single point in our DFT code, 20 runs (2 to 152 atoms): 3 to 646 s each on 16 vCPUs (AMD EPYC).", "HSE06 single point in our DFT code, 8 runs (151 to 152 atoms): 202 to 497 s each on 32 vCPUs (AMD EPYC).", "r²SCAN relaxation in our DFT code, 4 runs (604 to 605 atoms): 934 to 1,064 s each on 60 vCPUs (Intel Xeon).", "r²SCAN single point in our DFT code, 4 runs (604 to 605 atoms): 252 to 1,106 s each on 60 vCPUs (AMD EPYC, Intel Xeon).", "r²SCAN band edges of a bulk crystal in our DFT code, 2 runs (2 atoms): 5 s each on 16 vCPUs (AMD EPYC).", "HSE06 band edges of a bulk crystal in our DFT code (2 atoms): 7 s on 16 vCPUs (AMD EPYC)."]}